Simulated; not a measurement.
{"material": "amorphous In₂O₃", "defect": "S in place of O", "method": "These results are calculated by density functional theory, in the hybrid HSE06 unless a key names another functional. The film is modelled by 6 periodic cells, with no surface, which were chosen from 8 for a low energy and a wide gap. First the learned potential PET-MAD-S 1.6 quenched them from the melt at about 60 K/ps, with springs to keep hot anions from pairing. r²SCAN then aged each by keeping whichever of over 100 local disturbances lowered it, and r²SCAN+rVV10 relaxed it to zero stress. Plain r²SCAN then relaxed its atoms once more. Each site is a random O atom of a cell. The film only relaxes about the defect, and isn't melted or annealed with it, so an impurity that was there during growth may be bonded otherwise. Our plane-wave PAW DFT code relaxed each charge at fixed volume and spin, first in r²SCAN (500 eV) from distorted starts and from the neighbouring charges' structures, and then in HSE06 (450 eV) from the best of those, at the k-point (¼, ¼, ¼), with Γ too for the band edges. Spin–orbit coupling and zero-point motion are left out. Charged cells have Kumagai and Oba's correction, and vertical levels that of Gake et al., both in our own code, with the film's dielectric constants from perturbation theory in r²SCAN, at Γ in one to three of its cells.", "known_error": "In our tests, mostly on vacancies, H and main-group guests in oxides and nitrides, a site's thermodynamic level in HSE06 moved by 0.05 eV in VASP at the same structures (root mean square), by 0.2 in a cell four times as large, and by 0.2 with 60% more starts, which moved a mean of six sites by 0.1. Most hardly moved, and a few by 1 eV or more. Those starts moved HSE06's vertical levels by 0.4 eV, and formation energies in both HSE06 and r²SCAN by 0.2, apart from two sites in Si₃N₄. Where we compared them, HSE06's gaps of such cells lay from about 1.5 eV under measured ones (SiO₂ and AlN) to about 1 over (Nb₂O₅), so whether a level near an edge is in a real film's gap isn't settled.", "check_against_measurements": "In HSE06, eleven vertical levels in amorphous oxides were 0.9 eV from measured absorption, photoemission and detrapping energies (root mean square), which misses our bar of 0.6, though an absorption also has the attraction that these leave out. The error in a change was 1.2 eV, against 2.1 for predicting none. HSE06's thermodynamic levels in two silicate glasses failed against redox potentials in melts: under 80% of pairs were in order, and changes were worse than predicting none. A melt compensates each charge and these cells don't, and the errors follow the defect's charge, by about 1 eV for each unit.", "definitions": "A level is the Fermi level at which two relaxed charges are equal in energy, whatever barrier lies between them. A vertical level keeps the atoms of its first charge, and has no attraction between electron and hole. Each method's edges are its own highest filled and lowest empty levels of the same cell with nothing added. They can be tail states, and they and the film's own traps can lie on the miscoordinated atoms that a fast quench leaves. U is the level at which a charge gains an electron less that at which it loses one. It is given only at sites where every carrier is on or beside the defect, so its mean needn't be the difference of the mean levels. A carrier counts as spread if under about half of it lies in a sphere of 15 atoms' volume. So small a cell can't hold a shallow, hydrogen-like state. A state with no unpaired electron is spin-restricted. Each method has its own state of each charge, which is the lowest that it found, except that one with a spread carrier has to be 0.7 eV lower to count, and one with a carrier trapped elsewhere 0.5 eV. Charges that weren't tried can be lower, as the film itself can trap further carriers. A bond is any contact within 0.45 Å of the covalent radii's sum that no third atom bridges at over 80°. Formation energies have the Fermi level at the method's own valence edge, and exchange atoms with orthorhombic S₈ and O₂ molecules. They leave out what the glass itself gained, where undoing the defect shows a gain. An atom's spin or share is that in its Voronoi cell.", "charges_tried": ["+2", "+1", "0", "−1"], "site": "3 of 6", "place_angstrom": [4.48, 7.74, 3.77], "bonds_of_the_O_that_was_there_in_r2scan": "In at 2.10, In at 2.13, In at 2.25, In at 2.33 Å", "the_host_cells_atoms_by_number_of_bonds_in_r2scan": {"In": {"5": 12, "6": 27, "7": 3}, "O": {"3": 9, "4": 54}}, "structure_before_relaxing_made_from_the_r2scan_host": {"lattice_angstrom": [[11.157, -0.24, 0.018], [-0.244, 11.034, -0.193], [0.017, -0.194, 11.084]], "positions_angstrom": {"In1": [0.47, 8.95, 3.51], "In2": [3.55, 8.64, 10.26], "In3": [1.09, 5.48, 7.4], "In4": [9.21, 4.5, 9.95], "In5": [7.95, 6.46, 6.85], "In6": [1.01, 10.67, 9.83], "In7": [0.74, 6.39, 1.38], "In8": [0.86, 4.03, 4.41], "In9": [8.56, 1.21, 9.35], "In10": [11.67, 1.39, 7.48], "In11": [6.11, 6.5, 10.21], "In12": [6.25, 3.25, 8.93], "In13": [3.61, 3.58, 2.26], "In14": [5.99, 6.28, 3.59], "In15": [4.14, 3.35, 5.49], "In16": [9.55, 10.64, 0.84], "In17": [5.46, 0.88, 3.47], "In18": [9.49, 3.65, 6.98], "In19": [9.84, 6.18, 4.03], "In20": [6.58, 3.97, 1.04], "In21": [2.51, 0.36, 5.22], "In22": [7.52, 0.49, 6.23], "In23": [6.46, 9.7, 0.56], "In24": [8.75, 7.3, 1.02], "In25": [5.17, 8.95, 5.55], "In26": [7.95, 8.87, 3.91], "In27": [1.12, 2.9, 10.88], "In28": [4.37, 0.89, 0.36], "In29": [7.74, 9.24, 8.67], "In30": [1.61, 0.7, 2.09], "In31": [5.0, 0.0, 8.32], "In32": [10.63, 7.41, 9.22], "In33": [3.22, 5.49, 10.63], "In34": [4.6, 6.03, 7.37], "In35": [2.7, 6.57, 4.72], "In36": [7.37, 3.56, 4.64], "In37": [2.17, 9.01, 7.15], "In38": [3.51, 8.71, 2.14], "In39": [9.76, 3.06, 2.04], "In40": [10.11, 0.87, 4.12], "In41": [3.2, 2.87, 8.47], "In42": [10.21, 9.56, 6.38], "O43": [10.48, 7.41, 2.28], "O44": [2.34, 7.29, 11.41], "O45": [11.59, 2.15, 3.17], "O46": [0.45, 10.48, 7.79], "O47": [2.77, 2.06, 6.6], "O48": [2.87, 4.49, 3.97], "O49": [7.67, 5.64, 0.16], "O50": [9.03, -0.25, 7.83], "O51": [0.63, 6.06, 5.23], "O52": [3.76, 10.48, 6.22], "O53": [8.0, 10.67, 10.46], "O54": [8.98, 1.17, 2.35], "O55": [1.64, 1.67, 9.26], "O56": [5.71, 4.85, 5.12], "O57": [0.26, 1.12, 0.41], "O58": [8.79, 10.46, 4.99], "O59": [6.82, 1.4, 8.03], "O60": [1.27, 7.44, 8.21], "O61": [9.19, 7.98, 7.71], "O62": [7.86, 4.43, 8.14], "O63": [9.8, 8.12, 4.79], "O64": [3.57, 1.82, 3.9], "O65": [5.04, 8.04, 0.63], "O66": [2.92, 9.96, 8.8], "O67": [5.2, 10.19, 10.09], "O68": [8.83, 2.22, 5.49], "O69": [5.4, 2.26, 1.7], "O70": [1.91, 7.46, 2.98], "O71": [3.68, 7.68, 6.34], "O72": [5.12, 5.07, 2.12], "O73": [2.73, 2.16, 1.0], "O74": [2.94, 5.16, 6.44], "O75": [2.05, 4.72, 1.01], "O76": [7.92, 3.87, 2.69], "O77": [4.59, 1.72, 9.54], "O78": [6.85, 7.59, 5.31], "O79": [4.83, 3.87, 7.57], "O80": [2.47, 10.46, 0.33], "O81": [7.9, 6.83, 2.96], "O82": [4.1, 6.83, 9.28], "O83": [-0.35, 10.62, 2.59], "O84": [10.3, 5.34, 8.24], "O85": [6.23, 9.78, 7.26], "O86": [6.24, 10.34, 4.36], "O87": [10.07, 2.36, 8.57], "O88": [10.81, 4.73, 2.88], "O89": [7.68, 2.82, 10.48], "O90": [2.0, 4.4, 9.26], "O91": [10.4, 3.61, 0.18], "O92": [8.73, 5.08, 5.48], "O93": [10.6, 9.11, 10.46], "O94": [0.36, 3.59, 6.43], "O95": [6.38, 6.82, 8.09], "O96": [7.57, 8.02, 10.38], "O97": [6.04, 2.02, 5.14], "O98": [8.12, 9.28, 1.8], "O99": [5.14, -0.52, 1.96], "O100": [1.11, 9.32, 5.44], "O101": [5.18, 4.52, 10.42], "O102": [0.42, 0.77, 5.58], "O103": [10.32, 6.18, 10.9], "O104": [2.32, 10.29, 3.16], "S105": [4.48, 7.74, 3.77]}}, "gap_in_hse06_ev": 2.2, "gap_in_r2scan_ev": 1.2, "levels": [{"charges": "+2/+1", "above_valence_edge_in_hse06_ev": 2.47, "below_conduction_edge_in_hse06_ev": -0.27, "above_valence_edge_in_r2scan_ev": 1.34, "notes_on_hse06": ["Here it lies above the conduction edge, so charge +1 is at best metastable."]}, {"charges": "+1/0", "above_valence_edge_in_hse06_ev": 1.05, "below_conduction_edge_in_hse06_ev": 1.14, "above_valence_edge_in_r2scan_ev": 0.41}, {"charges": "0/−1", "above_valence_edge_in_hse06_ev": null, "below_conduction_edge_in_hse06_ev": null, "notes_on_hse06": ["Here there is no value, as a carrier is spread over the cell at charge −1."]}, {"charges": "+2/0", "above_valence_edge_in_hse06_ev": 1.76, "below_conduction_edge_in_hse06_ev": 0.43, "above_valence_edge_in_r2scan_ev": 0.88}], "vertical_levels": [{"from_charge": "+1", "to_charge": "+2", "above_valence_edge_in_hse06_ev": -0.42, "below_conduction_edge_in_hse06_ev": 2.62, "notes_on_hse06": ["Here it lies within the valence band."]}, {"from_charge": "+1", "to_charge": "0", "above_valence_edge_in_hse06_ev": 2.28, "below_conduction_edge_in_hse06_ev": -0.09, "notes_on_hse06": ["Here it lies within the conduction band."]}, {"from_charge": "0", "to_charge": "+1", "above_valence_edge_in_hse06_ev": 0.14, "below_conduction_edge_in_hse06_ev": 2.06}], "u_by_charge_in_hse06_ev": {"+1": -1.42}, "gained_by_the_glass_itself_in_hse06_ev": 0.24, "gained_by_the_glass_itself_in_r2scan_ev": 0.18, "states_in_hse06": [{"charge": "+2", "unpaired_electrons": 0, "carriers": "on or beside the defect", "lowest_of_the_charges_tried_at_fermi_levels": "below 1.76 eV", "formation_energy_in_r2scan_ev": 0.48, "correction_included_in_hse06_ev": 0.62, "bonds_of_the_added_S": "O at 1.66, In at 2.48, In at 2.49, In at 2.80 Å", "new_bonds_between_anions": ["O101–S105 at 1.66 Å"], "other_minima": [{"uncorrected_energy_over_this_in_hse06_ev": 0.23, "unpaired_electrons": 0}], "unpaired_electrons_tried_in_either_method": [0, 2], "starts": {"HSE06": 3, "r²SCAN": 22}, "largest_force_ev_per_angstrom": 0.017, "relaxed_positions_of_atoms_that_moved_over_0.15_angstrom": {"In1": [0.56, 9.11, 3.51], "In2": [3.37, 8.71, 10.28], "In4": [9.03, 4.6, 10.0], "In5": [7.9, 6.3, 6.98], "In7": [0.45, 6.5, 1.55], "In8": [0.79, 4.01, 4.58], "In9": [8.51, 0.93, 9.19], "In10": [11.66, 1.24, 7.32], "In11": [5.82, 6.49, 10.45], "In12": [6.37, 3.05, 8.59], "In13": [2.86, 3.56, 2.3], "In14": [5.88, 6.21, 3.82], "In15": [4.14, 3.66, 5.43], "In17": [5.57, 0.87, 3.32], "In18": [9.61, 3.58, 7.07], "In19": [9.88, 6.2, 4.37], "In20": [6.97, 3.38, 1.02], "In21": [2.85, 0.65, 5.07], "In22": [7.74, 0.33, 6.09], "In23": [6.51, 10.07, 0.65], "In24": [8.41, 7.29, 1.16], "In25": [5.08, 8.81, 5.67], "In27": [0.98, 2.96, 10.6], "In28": [4.34, 1.02, 0.14], "In29": [7.44, 8.83, 8.8], "In30": [1.7, 0.69, 1.92], "In32": [10.83, 7.39, 9.61], "In33": [2.75, 5.76, 10.64], "In34": [4.64, 6.29, 7.43], "In35": [2.52, 6.67, 4.8], "In36": [7.66, 3.31, 4.5], "In37": [1.95, 9.13, 7.05], "In38": [3.58, 8.73, 2.35], "In39": [10.09, 3.08, 2.01], "In40": [10.35, 0.8, 4.11], "In41": [3.24, 2.99, 8.35], "In42": [9.95, 9.09, 6.66], "O43": [10.24, 7.51, 2.75], "O44": [1.49, 7.35, 11.0], "O45": [11.97, 2.29, 3.03], "O46": [0.28, 10.46, 7.71], "O47": [3.16, 2.21, 6.46], "O48": [2.73, 4.62, 4.04], "O49": [7.41, 5.48, 0.16], "O50": [8.7, -0.7, 7.77], "O51": [0.56, 6.01, 5.39], "O54": [9.24, 1.23, 2.38], "O55": [1.68, 1.7, 9.04], "O56": [6.07, 6.76, 5.86], "O57": [0.29, 1.23, 0.31], "O58": [9.18, 10.28, 4.92], "O59": [6.81, 1.18, 7.82], "O60": [1.11, 7.51, 8.14], "O61": [9.15, 7.71, 8.21], "O63": [8.85, 7.64, 5.5], "O64": [3.77, 1.95, 3.66], "O65": [4.28, 7.74, 0.69], "O67": [5.09, 10.19, 10.19], "O68": [9.15, 2.07, 5.48], "O69": [6.0, 1.53, 1.35], "O71": [3.39, 7.78, 6.38], "O72": [5.75, 4.25, 4.33], "O73": [2.76, 2.22, 0.77], "O75": [1.67, 4.79, 0.98], "O76": [8.18, 3.81, 2.58], "O77": [4.64, 1.78, 9.34], "O78": [4.37, 7.6, 3.91], "O79": [4.94, 4.1, 7.63], "O81": [7.58, 6.96, 3.04], "O82": [3.95, 6.85, 9.31], "O83": [-0.2, 10.67, 2.46], "O84": [10.41, 5.1, 8.47], "O85": [5.82, 9.33, 7.57], "O86": [6.45, 9.94, 4.65], "O87": [10.02, 1.98, 8.38], "O88": [10.8, 4.78, 3.06], "O89": [7.64, 2.68, 10.21], "O91": [10.25, 3.58, 0.05], "O92": [8.72, 4.86, 5.53], "O93": [10.69, 9.24, 10.5], "O94": [0.5, 3.54, 6.55], "O95": [6.49, 6.74, 8.48], "O96": [7.13, 8.07, 10.79], "O97": [6.5, 1.65, 4.93], "O99": [5.33, -0.88, 2.33], "O100": [0.56, 8.84, 5.51], "O101": [4.63, 4.79, 11.12], "O102": [0.83, 0.91, 5.36], "O103": [9.99, 6.26, 11.18], "S105": [4.96, 4.71, 1.64]}}, {"charge": "+1", "unpaired_electrons": 1, "carriers": "on or beside the defect", "formation_energy_in_r2scan_ev": 1.82, "correction_included_in_hse06_ev": 0.21, "bonds_of_the_added_S": "In at 2.45, In at 2.60, In at 2.60, In at 2.84, In at 2.87 Å", "atoms_with_most_spin": [{"atom": "O101", "spin": 0.53, "from_the_added_atom_angstrom": 2.4, "bonds": "In at 2.21, In at 2.32, In at 2.50 Å"}, {"atom": "S105", "spin": 0.34}], "other_minima": [{"uncorrected_energy_over_this_in_hse06_ev": 0.24, "unpaired_electrons": 1, "carriers": "some spread over the cell"}], "unpaired_electrons_tried_in_either_method": [1], "starts": {"HSE06": 3, "r²SCAN": 20}, "largest_force_ev_per_angstrom": 0.02, "relaxed_positions_of_atoms_that_moved_over_0.15_angstrom": {"In1": [0.61, 9.09, 3.49], "In2": [3.37, 8.66, 10.31], "In5": [7.97, 6.35, 6.96], "In7": [0.63, 6.44, 1.5], "In9": [8.51, 1.0, 9.26], "In11": [5.98, 6.46, 10.38], "In12": [6.33, 3.15, 8.75], "In13": [3.4, 3.56, 2.25], "In14": [5.95, 6.25, 3.84], "In15": [4.1, 3.63, 5.49], "In17": [5.62, 1.07, 3.36], "In19": [9.87, 6.2, 4.28], "In20": [6.73, 3.76, 0.98], "In21": [2.8, 0.66, 5.14], "In22": [7.7, 0.36, 6.16], "In24": [8.61, 7.26, 1.18], "In25": [5.1, 8.88, 5.67], "In27": [1.04, 2.92, 10.73], "In29": [7.55, 8.92, 8.77], "In32": [10.83, 7.36, 9.51], "In33": [2.96, 5.57, 10.58], "In34": [4.68, 6.29, 7.41], "In36": [7.61, 3.36, 4.55], "In37": [1.99, 9.13, 7.07], "In38": [3.66, 8.9, 2.33], "In40": [10.31, 0.82, 4.13], "In42": [10.01, 9.18, 6.61], "O43": [10.36, 7.48, 2.65], "O44": [1.83, 7.26, 11.06], "O47": [3.02, 2.22, 6.55], "O50": [8.79, -0.59, 7.79], "O56": [6.12, 6.85, 5.84], "O58": [9.12, 10.31, 4.94], "O59": [6.84, 1.28, 7.91], "O61": [9.21, 7.77, 8.13], "O63": [8.93, 7.67, 5.46], "O64": [3.76, 2.03, 3.84], "O65": [4.77, 8.22, 0.69], "O68": [9.09, 2.09, 5.49], "O70": [1.97, 7.57, 2.88], "O71": [3.45, 7.8, 6.37], "O72": [5.74, 4.32, 4.47], "O74": [3.03, 5.29, 6.43], "O75": [1.83, 4.71, 0.96], "O76": [8.03, 3.78, 2.59], "O78": [4.47, 7.75, 3.87], "O79": [4.93, 4.07, 7.58], "O81": [7.74, 6.9, 3.09], "O84": [10.41, 5.16, 8.4], "O85": [5.97, 9.47, 7.49], "O86": [6.43, 10.02, 4.57], "O87": [10.04, 2.04, 8.42], "O89": [7.65, 2.72, 10.34], "O92": [8.73, 4.9, 5.53], "O95": [6.53, 6.82, 8.4], "O96": [7.39, 7.97, 10.67], "O97": [6.43, 1.71, 5.06], "O99": [5.25, -0.46, 2.12], "O100": [0.63, 8.88, 5.5], "O101": [5.0, 4.48, 10.4], "O102": [0.78, 0.84, 5.43], "O103": [10.18, 6.22, 11.14], "S105": [4.85, 5.44, 1.62]}}, {"charge": "0", "unpaired_electrons": 0, "lowest_of_the_charges_tried_at_fermi_levels": "above 1.76 eV", "formation_energy_in_r2scan_ev": 2.23, "bonds_of_the_added_S": "In at 2.46, In at 2.49, In at 2.62, In at 2.75, In at 2.88 Å", "unpaired_electrons_tried_in_either_method": [0], "starts": {"HSE06": 2, "r²SCAN": 14}, "largest_force_ev_per_angstrom": 0.032, "relaxed_positions_of_atoms_that_moved_over_0.15_angstrom": {"In1": [0.6, 9.08, 3.49], "In2": [3.36, 8.61, 10.32], "In7": [0.64, 6.42, 1.49], "In9": [8.51, 1.0, 9.26], "In10": [11.77, 1.33, 7.36], "In11": [6.02, 6.34, 10.33], "In12": [6.33, 3.18, 8.76], "In13": [3.46, 3.59, 2.26], "In14": [5.9, 6.25, 3.81], "In15": [4.08, 3.6, 5.48], "In17": [5.62, 1.1, 3.35], "In19": [9.86, 6.2, 4.27], "In20": [6.61, 3.81, 0.88], "In21": [2.79, 0.65, 5.15], "In22": [7.7, 0.36, 6.16], "In24": [8.6, 7.24, 1.18], "In25": [5.1, 8.87, 5.69], "In29": [7.54, 8.91, 8.78], "In32": [10.83, 7.34, 9.51], "In34": [4.68, 6.24, 7.41], "In36": [7.58, 3.38, 4.53], "In37": [1.99, 9.12, 7.08], "In38": [3.64, 8.92, 2.35], "In40": [10.29, 0.82, 4.12], "In41": [3.33, 2.97, 8.46], "In42": [10.01, 9.2, 6.61], "O43": [10.36, 7.48, 2.64], "O44": [1.86, 7.2, 11.05], "O47": [2.93, 2.21, 6.58], "O50": [8.79, -0.6, 7.78], "O56": [6.11, 6.84, 5.82], "O58": [9.12, 10.31, 4.94], "O59": [6.84, 1.29, 7.91], "O61": [9.21, 7.77, 8.13], "O63": [8.94, 7.68, 5.46], "O64": [3.76, 2.03, 3.87], "O65": [4.73, 8.26, 0.73], "O68": [9.07, 2.1, 5.46], "O71": [3.45, 7.78, 6.41], "O72": [5.72, 4.31, 4.46], "O75": [1.86, 4.7, 0.99], "O76": [7.94, 3.73, 2.53], "O78": [4.43, 7.81, 3.92], "O79": [4.96, 4.01, 7.44], "O81": [7.73, 6.89, 3.11], "O84": [10.44, 5.14, 8.42], "O85": [5.98, 9.48, 7.5], "O86": [6.43, 10.01, 4.59], "O87": [10.06, 2.03, 8.39], "O89": [7.72, 2.7, 10.34], "O92": [8.73, 4.89, 5.51], "O95": [6.54, 6.82, 8.37], "O96": [7.35, 7.93, 10.68], "O97": [6.43, 1.71, 5.05], "O99": [5.25, -0.43, 2.12], "O100": [0.63, 8.88, 5.5], "O101": [5.22, 4.34, 10.2], "O102": [0.76, 0.83, 5.42], "O103": [10.2, 6.22, 11.14], "S105": [4.83, 5.54, 1.68]}}, {"charge": "−1", "unpaired_electrons": 1, "carriers": "some spread over the cell", "bonds_of_the_added_S": "In at 2.46, In at 2.48, In at 2.61, In at 2.77, In at 2.89 Å", "atoms_with_most_spin": [{"atom": "In17", "spin": 0.02, "from_the_added_atom_angstrom": 4.8, "bonds": "O at 1.99, O at 2.00, O at 2.14, O at 2.15 Å"}], "unpaired_electrons_tried_in_either_method": [1], "starts": {"HSE06": 3, "r²SCAN": 12}, "largest_force_ev_per_angstrom": 0.024, "relaxed_positions_of_atoms_that_moved_over_0.15_angstrom": {"In1": [0.6, 9.08, 3.49], "In2": [3.36, 8.61, 10.32], "In7": [0.65, 6.42, 1.49], "In9": [8.51, 1.01, 9.27], "In10": [11.77, 1.33, 7.37], "In11": [6.02, 6.36, 10.35], "In12": [6.32, 3.19, 8.77], "In13": [3.46, 3.57, 2.26], "In14": [5.91, 6.25, 3.82], "In15": [4.08, 3.6, 5.48], "In17": [5.63, 1.08, 3.36], "In19": [9.86, 6.2, 4.27], "In20": [6.61, 3.82, 0.9], "In21": [2.79, 0.65, 5.15], "In22": [7.69, 0.36, 6.17], "In24": [8.61, 7.25, 1.19], "In25": [5.1, 8.88, 5.68], "In29": [7.55, 8.92, 8.78], "In32": [10.82, 7.34, 9.51], "In34": [4.69, 6.24, 7.4], "In36": [7.59, 3.37, 4.53], "In37": [1.99, 9.12, 7.07], "In38": [3.65, 8.91, 2.34], "In40": [10.29, 0.82, 4.12], "In41": [3.32, 2.97, 8.46], "In42": [10.01, 9.2, 6.61], "O43": [10.36, 7.48, 2.64], "O44": [1.87, 7.19, 11.05], "O47": [2.93, 2.21, 6.58], "O50": [8.8, -0.58, 7.79], "O56": [6.12, 6.86, 5.83], "O58": [9.11, 10.31, 4.94], "O61": [9.22, 7.78, 8.13], "O63": [8.94, 7.68, 5.46], "O64": [3.77, 2.02, 3.87], "O65": [4.75, 8.24, 0.71], "O68": [9.07, 2.1, 5.47], "O71": [3.45, 7.78, 6.4], "O72": [5.73, 4.32, 4.48], "O75": [1.86, 4.69, 0.99], "O76": [7.94, 3.74, 2.54], "O78": [4.44, 7.81, 3.91], "O79": [4.96, 4.01, 7.44], "O81": [7.74, 6.89, 3.11], "O84": [10.43, 5.15, 8.42], "O85": [6.0, 9.5, 7.47], "O86": [6.42, 10.03, 4.57], "O87": [10.06, 2.04, 8.4], "O89": [7.72, 2.71, 10.35], "O92": [8.73, 4.9, 5.52], "O95": [6.54, 6.84, 8.38], "O96": [7.37, 7.94, 10.67], "O97": [6.43, 1.72, 5.07], "O99": [5.25, -0.43, 2.11], "O100": [0.62, 8.89, 5.5], "O101": [5.21, 4.36, 10.21], "O102": [0.76, 0.84, 5.43], "O103": [10.2, 6.21, 11.14], "S105": [4.82, 5.54, 1.7]}}]}